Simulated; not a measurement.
{"formula": "Mn2Ge", "space_group": "Pnma", "property": "altermagnetism and spin splitting", "method": {"name": "r²SCAN", "program": "The DFT code and BoltzTraP2 26.3.1", "known_error": "Its classing of a given order agreed with a second analysis for all 137 antiferromagnets in our tests, and r²SCAN overstated the largest splitting by 40% in the one metal that we set against photoemission (Yang et al., arXiv:2405.12575)."}, "notes": ["These values belong to the calculated collinear order, which may well not be the real one, and another order would have others.", "The remaining notes are on the crystal's structure and ground state.", "r²SCAN can give a metal moments that are too large, or that the real one lacks, and can choose the wrong order.", "r²SCAN's large moments on Mn made several metals' volumes over 5% too large in our tests."], "values": {"is_altermagnet": true, "largest_spin_moment_within_a_sphere_μB": 3.77, "wave_type": "d", "mean_splitting_in_the_top_1_eV_of_filled_states_eV": 0.079, "mean_splitting_in_the_bottom_1_eV_of_empty_states_eV": 0.086, "largest_splitting_in_those_filled_states_eV": 0.462, "largest_spin_polarisation_of_a_current_percent": 14, "is_clearly_below_other_sorts_of_order": null, "best_other_order_less_best_altermagnet_meV_per_magnetic_atom": 6.9}, "structure": {"cell": {"a": 6.089, "b": 3.828, "c": 7.711}, "sites": [["Mn", "4c", 0.047, 0.25, 0.1912], ["Mn", "4c", 0.1469, 0.25, 0.5591], ["Ge", "4c", 0.238, 0.25, 0.8751]], "relaxed_in": "r²SCAN", "starting_structure": "a calculated one from the Open Quantum Materials Database"}, "ground_state": {"method": "r²SCAN", "program": "dft", "energy_above_hull_meV_per_atom": 13, "magnetic_order": "antiferromagnetic"}, "notes_on_the_results": {"notes": ["In the calculated order, spins are parallel out to 2.77 Å, and opposed in all of the Mn1–Mn2 pairs at 2.86 Å and in none at 2.90 Å. An element's sites are numbered as they come in the structure. The real crystal's pattern can be another.", "It is an altermagnet, of d-wave type. No translation or inversion takes one spin's atoms to the other's, but a twofold screw rotation does. So the two spins' bands are split, with a sign that changes across two surfaces through Γ. Of the orders that were searched, the best that isn't an altermagnet lies 6.9 meV per Mn higher. An order that alternates from cell to cell is no altermagnet. For each of the 7 distinct ways to double the cell, the one that is most like this order was also run, with no atom moved from this order's own relaxed structure. The lowest of those, which alternates across the (001) planes, lies 43 meV per Mn higher. The energy that is given for the best other order counts the lowest of the doubled cells too.", "The splittings leave out spin–orbit coupling, and are between each band and the same band of the other spin at its k-point. A mean splitting is over a mesh of 1,009 k-points that is skewed to keep off the planes where symmetry allows no splitting. The largest splitting found in the top 1 eV of the filled states is 0.46 eV, between −0.28 and +0.18 eV from the Fermi level, at a point near k = (0.23, 0.32, 0.16). Bands are paired in order of energy, which understates a splitting where they cross. By BoltzTraP2, at 300 K and with one relaxation time for both spins, a current is polarised by up to 14%, one way roughly along [3 0 2] and the other way roughly along [3 0 −2]. Here k is in the reciprocal axes of the conventional cell."]}, "run_times": {"this_property": ["r²SCAN single point with band energies (12 atoms, 500 k-points, bands at 504 k-points, spin-polarised): 53 s on 16 vCPUs (Intel Xeon).", "BoltzTraP2, band interpolation and Boltzmann transport for one spin (12 atoms, 7 bands, 320 irreducible k-points): 4 s on 16 vCPUs (Intel Xeon).", "r²SCAN single point, 8 runs (spin-polarised): from 17 s to 2.2 min (both of those: 24 atoms, 128 k-points) on 16 vCPUs, summing to 5.8 min.", "Together these used 1.8 vCPU-hours."]}}